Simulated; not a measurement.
{"formula": "La3CdAlS7", "space_group": "P6_3", "property": "piezoelectric response", "method": {"name": "r²SCAN, from the Berry phases and stresses of strained cells, the Born charges and the vibrations at Γ, at 0 K", "program": "dft", "known_error": "In our tests of r²SCAN on three crystals like wurtzite, d₃₃ was 2 to 20% from the measured one, and a soft crystal's coefficients, or those whose electrons' and atoms' parts largely cancel, can be much further off."}, "notes": ["The coefficients are the independent ones of one domain, in Voigt's notation, with x along a and y in the plane of a and b. e is for a held strain, and d for a free crystal. Both change sign in the inverted crystal.", "The remaining notes are on the crystal's structure and ground state.", "The gap in r²SCAN is typically 20 to 30% too narrow, by our tests."], "structure": {"cell": {"a": 10.26, "c": 6.2}, "sites": [["La", "6c", 0.1405, 0.3775, 0], ["Cd", "2a", 0, 0, 0.2839], ["Al", "2b", "1/3", "2/3", 0.4206], ["S", "2b", "1/3", "2/3", 0.7811], ["S", "6c", 0.095, 0.2481, 0.5484], ["S", "6c", 0.1037, 0.5825, 0.273]], "relaxed_in": "r²SCAN", "starting_structure": "a calculated one from the Materials Project"}, "values": {"largest_longitudinal_e_C_per_m2": 1.65, "largest_longitudinal_d_pC_per_N": 53.8, "largest_shear_d_pC_per_N": 56.1, "size_of_hydrostatic_d_pC_per_N": 17.0, "largest_longitudinal_g_mV_m_per_N": 190, "largest_thickness_coupling_k2_percent": 18.5, "largest_shear_thickness_coupling_k2_percent": 17.4, "largest_clamped_film_e31f_C_per_m2": 1.28, "largest_harvesting_figure_GPa": 6.9, "e_C_per_m2": {"e14": -0.01, "e15": 0.09, "e31": 0.04, "e33": -1.65}, "d_pC_per_N": {"d14": -0.2, "d15": 2.5, "d31": 18.4, "d33": -53.8}, "elastic_constants_GPa": {"C11": 103, "C12": 36.4, "C13": 46.8, "C33": 62.7, "C44": 36.0}}, "ground_state": {"method": "r²SCAN", "program": "dft", "energy_above_hull_meV_per_atom": 10, "magnetic_order": "none"}, "notes_on_the_results": {"notes": ["The longitudinal e is largest in size along c, at −1.65 C/m². Of that, −0.13 comes from the electrons with the atoms held, and −1.52 from the atoms' shifts, to which the vibration at 128 cm⁻¹ (72% S, 15% La and 13% Cd, by kinetic energy) gives −1.36.", "A plate's most nearly longitudinal thickness vibration has a coupling k² of up to 18.5%, with the plate's normal along c. Along it, the static permittivity with the cell held is 21.7, and the stiffness against stretching is 63 GPa. A shear thickness vibration's k² is up to 17.4%, with the normal along any direction 33° from c. Its motion is along (x, y, z) = (0.73, 0.00, −0.68) if the normal lies between x and z, with an e of 0.81 C/m² in size and a stiffness at zero field of 17.6 GPa. The static permittivity along that normal is 20.1.", "In a film that its substrate holds in the plane, the transverse coefficient e₃₁,f, which is the charge on its faces for a stretch in the plane, is up to 1.28 C/m² in size, with the film's normal along any direction 12° from c. With that normal, e₃₁,f is +1.28 C/m² for a stretch along (x, y, z) = (0.00, 1.00, 0.00) if the normal lies between x and z, against +1.14 for one across that. Of the +1.28, +0.12 comes from the electrons with the atoms held, and +1.16 from the atoms' shifts, to which the vibration at 128 cm⁻¹ (72% S, 15% La and 13% Cd, by kinetic energy) gives +0.75. The harvesting figure e₃₁,f²/ε is up to 6.9 GPa, with the normal along any direction 11° from c, where the film's relative permittivity is 26.7.", "In size, the largest longitudinal d is 53.8 pC/N, along c. The largest voltage coefficient g of a plate with electrodes on its faces, which is d over the free crystal's permittivity, both along its normal, is 190 mV m/N, along c. The largest shear coefficient of any cut is 56.1 pC/N in size, with the field along any direction 35° from c, and the shear in a plane that contains the field. The hydrostatic coefficient, which is the polarisation that an equal pressure on all sides gives, is 17.0 pC/N in size. For a field along the polar axis, in whichever sense gives the larger result, the least of the three principal strain coefficients is −18.4 pC/N."]}, "run_times": {"this_property": ["r²SCAN DFPT Γ-point phonons, permittivity and Born charges with their ground state (24 atoms, 45 k-points, further k-points of its own for the field's response): 2.6 min on 16 vCPUs (Intel Xeon).", "r²SCAN single point with Berry-phase polarisation, 3 runs (24 atoms, 36 k-points): 22 to 23 s each on 4 vCPUs (AMD EPYC), summing to 67 s.", "r²SCAN single point with Berry-phase polarisation, 2 runs (24 atoms, 36 k-points): 13 s each on 16 vCPUs (AMD EPYC).", "Together these used 54 vCPU-minutes."]}}